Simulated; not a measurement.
{"formula": "Se2S", "space_group": "P1", "property": "spin–orbit splittings at the band edges", "method": {"name": "r²SCAN with spin–orbit coupling", "program": "dft", "known_error": "In our tests on 11 semiconductors with no atom heavier than tellurium, r²SCAN's split-off energies were typically 5% under the measured ones (in Carrier and Wei, arXiv:cond-mat/0403409), while its gaps are usually too narrow, and its spin splittings have had only one test against measurement (Sakano et al., arXiv:1205.3005)."}, "notes": ["The bands, and so the gap, were made self-consistent with spin–orbit coupling, with no atom moved.", "Coordinates of k are in the reciprocal axes of the conventional cell.", "The remaining notes are on the crystal's structure and ground state.", "The gap in r²SCAN+rVV10 is typically 20 to 30% too narrow, by our tests."], "caution": "The crystal's structure or ground state is in some doubt; see the notes after the results.", "structure": {"cell": {"a": 5.68, "b": 5.726, "c": 5.584, "alpha": 81.74, "beta": 88.68, "gamma": 78.94}, "sites": [["Se", "1a", 0, 0, 0], ["Se", "1a", 0.0288, 0.5848, 0.1151], ["Se", "1a", 0.4522, 1.001, 0.5598], ["Se", "1a", 0.631, 0.5391, 0.1909], ["S", "1a", 0.0604, 0.0471, 0.6067], ["S", "1a", 0.5773, 0.6106, 0.5678]], "relaxed_in": "r²SCAN+rVV10", "starting_structure": "a calculated one from the Alexandria database"}, "values": {"r²SCAN_gap_without_the_coupling_eV": 1.42, "r²SCAN_gap_with_the_coupling_eV": 1.35, "valence_top_at": "near k = (0.17, 0.5, −0.19)", "conduction_bottom_at": "near k = (0.51, 0.29, 0.52)", "valence_spin_splitting_meV": 99, "conduction_spin_splitting_meV": 33}, "ground_state": {"method": "r²SCAN+rVV10", "program": "dft", "energy_above_hull_meV_per_atom": 59, "magnetic_order": "none"}, "notes_on_the_results": {"notes": ["Without the coupling, neither edge is a threefold level that lies clear of the other bands, so no split-off energy is given.", "Spins at the valence edge: the band's two branches lie 99 meV apart, with their spins roughly along [0 3 −1]. The edge is a valley away from the k-points at which time reversal makes them meet, so it has no linear coefficient. Of such points the band comes nearest to the edge at the zone-boundary point k = (0.5, 0, −0.5), 115 meV lower, near which its branches part by 2αk, with α of 0.51 eV Å roughly along [3 0 −2], 0.07 roughly along [2 −2 3], and next to nothing at right angles to both.", "Spins at the conduction edge: the band's two branches lie 33 meV apart, with their spins roughly along [3 0 −2]. The edge is a valley away from the k-points at which time reversal makes them meet, so it has no linear coefficient. Of such points the band comes nearest to the edge at the zone-boundary point k = (0.5, 0.5, 0.5), 74 meV higher, near which its branches part by 2αk, with α of 0.16 eV Å roughly across [1 1 −3] and next to nothing along it.", "The remaining notes are on the crystal's structure and ground state.", "The crystal's relaxation moved far from the starting structure.", "Another structure of this formula, one built by analogy with a form of TeSe₂, in space group C2, lies 24 meV per atom below the crystal."]}, "run_times": {"this_property": ["r²SCAN single point, 2 runs (6 atoms): 10 s (60 k-points) and 24 s (240 k-points) on 4 vCPUs (AMD EPYC).", "r²SCAN single point with band energies (6 atoms, 60 k-points, bands at 196 k-points): 11 s on 16 vCPUs (AMD EPYC).", "r²SCAN single point with band energies, 3 runs (6 atoms, 60 k-points): from 16 s (bands at 15 k-points) to 24 s (bands at 60 k-points) on 4 vCPUs (AMD EPYC), summing to 63 s.", "r²SCAN+SOC single point with band energies (6 atoms, 60 k-points, with a search for the band edges over many further k-points): 39 s on 16 vCPUs (AMD EPYC).", "Together these used 20 vCPU-minutes."]}}